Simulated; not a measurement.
{"film": "amorphous In–Ga oxide (In:Ga = 2:1)", "defect": "an oxygen vacancy", "method": "Plane-wave PAW DFT in VASP 6.6.1, with the potentials In_d, Ga_d_GW, Zn, O and H, at 450 eV, in a periodic amorphous cell of about 72 metal atoms, made self-consistent at the one k-point (¼, ¼, ¼). Each run begins with a rough one in PBEsol, which in a charged cell gives a BRMIX warning, as it starts from neutral atoms. Every run is a single point at a structure that r²SCAN relaxed in our DFT code, in a cell that a learned potential had quenched. A defect's structure is a minimum from a search about one site. It needn't be the lowest there, nor its charge the stable one. The cell has one defect for about 100 O, and a uniform background cancels any charge. Its O are matched to the perfect film's by the least movement, which also names any vacant site, and a distance from the defect is from the nearest of that site and its H. r²SCAN and LAK are meta-GGAs, and HSE06 is a screened hybrid. A quadrupole coupling, as NMR sees it, is C_Q = eQV_zz/h, where V_zz is the largest principal value in size of the electric field gradient at the nucleus, with the atoms at rest and no spin. η is that tensor's asymmetry, from 0 to 1, and near 1 the sign of C_Q means little. Q is 2.85783 for ²H, −25.58 for ¹⁷O, 772 for ¹¹⁵In, 107 for ⁷¹Ga and 122 for ⁶⁷Zn, in mb (Pyykkö, Mol. Phys. 116, 1328, 2018), the last good to 8%. The cores are frozen, so their polarisation is left out. The atoms described are any H, any hydroxyl's O, the nearest metal to any H on metal and, where electrons are trapped, the nearby metal or pair of metals whose spheres gain most s electrons in r²SCAN. Beside an H, those must also match the metals that hold the electrons in our DFT code. If that leaves no O or no metal, the most changed one is added, which is that within 4 Å whose 1s level the defect moves most, up or down. In, Ga and Zn count as bonded to O within 2.65, 2.35 and 2.5 Å, and to H within 2.45, 2.2 and 2.25, and H to O within 1.3.", "film's_making": "The film is modelled by 8 cubic, periodic and stoichiometric cells of 180 atoms, with no surface and no hydrogen of their own. A learned potential cooled each from a melt, at 10 K/ps from 1,900 to 700 K, at no pressure. r²SCAN relaxed the cells to zero pressure, though a cube keeps a shear stress of about 1 GPa, and aged them: it put a vacancy (neutral, and +2) or a proton at each O, or a hydride beside each metal atom, relaxed, undid that and relaxed again, and kept any form that was over 0.04 eV lower with no O–O or metal–metal bond. A wider search can still find lower ones. A sputtered or ALD film isn't made so, and its structure may differ.", "known_errors": "Against PySCF's r²SCAN with all electrons in 11 small molecules, the gradients at In, Ga and Zn were on average 10 to 12% too small with the usual potentials, and 2 to 4% with semicore ones, which free the next s and p shells. With either they were about 4% too small at O, and 3% too large at H. In four cells of amorphous InGaZnO₄, semicore potentials raised In's by 10%, Ga's by 9% and Zn's by 4%. No value here is corrected for that. In five defects' cells with the usual potentials, a cutoff of 600 eV or four k-points moved an element's in r²SCAN by under 1% on average. No larger cell was tried, and no second code has repeated a film.", "lab_check": "Against seven measured couplings of Zn, Ga and O in crystalline oxides and hydroxides, r²SCAN's median miss was 20%, which misses our bar of 15%, LAK's 20% and HSE06's 18%. r²SCAN's were 20 to 26% too small at three Ga, 43% at the one Zn, and up to 17% too large at three O. With semicore potentials, which we tried afterwards, its median miss was 18%. We found none at In or H, or in a film.", "series": "Quadrupole couplings: oxygen vacancies in amorphous In–Ga oxide (In:Ga = 2:1)", "cell": {"name": "cell 2, site 149", "atoms_with_no_defect": "In48 Ga24 O108", "side_Å": 13.15, "film's_density_g/cm³": 6.44}, "charge": "0", "metals_about_the_vacant_site_in_the_perfect_film": "In4", "atoms_within_4_Å_of_the_defect_or_described_below,_by_their_numbers_in_this_cell,_xyz_in_Å": "the vacant site: 0.00 0.00 0.00; In 5: 1.40 1.23 0.13; In 20: -1.09 0.94 -1.56; In 34: -0.98 -1.16 1.55; O 161: -1.75 -1.75 -0.29; O 164: 0.10 -0.66 -2.47; In 32: 0.24 -2.39 -1.10; O 107: 0.66 -2.41 0.98; O 90: 2.48 0.24 -1.65; O 96: -2.74 1.29 -0.33; O 125: 0.54 -0.31 3.01; O 149: 3.01 -0.18 1.00; O 108: 0.82 2.55 1.77; O 167: 0.15 2.98 -1.19; O 145: -2.15 0.33 2.46; In 21: 2.15 -1.67 2.35; In 44: -0.76 1.76 3.20; O 80: -2.64 -0.35 -2.65; Ga 50: 1.77 -0.19 -3.41; O 73: 2.49 -2.78 -1.03", "about_this_form": ["In r²SCAN this form's highest filled level lies over the conduction edge or within 0.3 eV of it, so in a larger cell the band may take its electrons."], "nuclei": [{"nucleus": "¹⁷O of atom 161", "is": "the most changed O within 4 Å", "neighbours_(and_how_many_O_each_metal_has)": "In at 2.08 Å (5 O), In at 2.10 Å (6 O), In at 2.24 Å (6 O)", "from_the_defect_Å": 2.49, "in_the_perfect_film": "In at 2.08 Å (6 O), In at 2.11 Å (6 O), In at 2.26 Å (7 O)", "moved_from_there_Å": 0.33, "in_the_perfect_film_in_r²SCAN": {"C_Q_MHz": 5.23, "η": 0.42}, "C_Q_MHz": {"r²SCAN": 5.33, "LAK": 4.99, "HSE06": 5.64}, "η": {"r²SCAN": 0.31, "LAK": 0.28, "HSE06": 0.33}}, {"nucleus": "¹¹⁵In of atom 5", "is": "a metal with a share of the trapped electrons", "neighbours": "O at 2.19, 2.30, 2.31, 2.38 and 2.53 Å; nearest metal In at 3.03 Å", "from_the_defect_Å": 1.86, "in_the_perfect_film": "O at 2.08, 2.12, 2.24, 2.25, 2.25 and 2.35 Å; nearest metal In at 3.24 Å", "moved_from_there_Å": 0.21, "s_electrons_gained_in_r²SCAN": 0.16, "in_the_perfect_film_in_r²SCAN": {"C_Q_MHz": 197, "η": 0.34}, "C_Q_MHz": {"r²SCAN": 196, "LAK": 202, "HSE06": 209}, "η": {"r²SCAN": 0.52, "LAK": 0.38, "HSE06": 0.46}}, {"nucleus": "¹¹⁵In of atom 20", "is": "a metal with a share of the trapped electrons", "neighbours": "O at 2.08, 2.13, 2.19, 2.29 and 2.42 Å; nearest metal In at 3.03 Å", "from_the_defect_Å": 2.13, "in_the_perfect_film": "O at 2.10, 2.11, 2.15, 2.18, 2.26 and 2.39 Å; nearest metal In at 3.24 Å", "moved_from_there_Å": 0.06, "s_electrons_gained_in_r²SCAN": 0.06, "in_the_perfect_film_in_r²SCAN": {"C_Q_MHz": 212, "η": 0.82}, "C_Q_MHz": {"r²SCAN": -187, "LAK": -186, "HSE06": -198}, "η": {"r²SCAN": 0.57, "LAK": 0.65, "HSE06": 0.58}}], "other_atoms_within_4_Å": {"columns": "the atom (and its neighbours), its distance from the defect in Å, C_Q in MHz in the perfect film in r²SCAN, the same here in r²SCAN, LAK and HSE06, and η here in r²SCAN", "rows": ["In 34 (5 O, was 6 O) 2.17 -171 264 257 278 0.78", "O 164 (In3Ga) 2.56 2.41 2.28 2.18 2.35 0.17", "In 32 (6 O, was 7 O) 2.64 -184 -229 -227 -241 0.80", "O 107 (In3Ga) 2.69 2.70 2.99 2.68 3.25 0.22", "O 90 (In3Ga) 2.99 2.28 2.00 1.98 2.07 0.44", "O 96 (In3) 3.04 5.34 5.38 4.95 5.65 0.63", "O 125 (In4Ga) 3.07 -0.71 0.82 0.81 0.82 0.18", "O 149 (In4) 3.18 1.91 2.23 2.19 2.27 0.44", "O 108 (In4) 3.21 -2.02 1.78 1.64 1.74 0.99", "O 167 (In5) 3.21 -2.27 -2.05 -1.86 -2.00 0.62", "O 145 (In3Ga) 3.28 1.27 1.57 1.48 1.61 0.56", "In 21 (6 O) 3.59 -160 -131 -132 -137 0.27", "In 44 (6 O) 3.73 -234 -195 -194 -203 0.38", "O 80 (In3Ga) 3.76 -1.94 -2.08 -1.99 -2.17 0.53", "Ga 50 (5 O) 3.84 8.1 -7.6 -7.7 -8.0 0.91", "O 73 (In3Ga) 3.87 -1.65 -1.95 -1.84 -2.08 0.71"]}, "run_times": ["r²SCAN ground state, with core levels and field gradients, in VASP, 2 runs (179 to 180 atoms): 774 to 943 s each on 16 vCPUs (AMD EPYC).", "LAK ground state, with core levels and field gradients, in VASP (179 atoms): 783 s on 16 vCPUs (Intel Xeon).", "HSE06 ground state, with core levels and field gradients, in VASP (179 atoms): 2,843 s on 16 vCPUs (Intel Xeon)."]}